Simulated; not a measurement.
{"formula": "La3RuPd2", "space_group": "P4/mmm", "property": "orbital make-up of the electronic states", "method": {"name": "r²SCAN, with Löwdin's projections of the states", "program": "our DFT code", "known_error": "In our tests on 61 crystals, our DFT code and VASP agreed within 0.05 eV on a centre and 1 point on a share nine times in ten, but another choice of orbitals often changes a share by 10 to 60% of itself, and typically moves a centre by 0.1 eV, or by 0.3 for an early metal's d and 0.7 for a metal's p."}, "notes": ["Our DFT code projects the states on free atoms' orbitals, made orthogonal by Löwdin's method, and our own script averages over energy, so counts and shares are approximate.", "A shell's centre is the mean energy of the middle 80% of its filled states, over all its element's atoms, and its marks are the means around their 10% and 90% points. Its count includes its share of the bonds, so a formally empty shell has one too.", "Energies are from the Fermi level, and states are counted down to −12 eV, or −17 for La 5d. A shell may have gaps between its marks, so its centre is a mean and needn't be a level. Weight in a distant band can pull a mark far out, and the centre too.", "Densities of states are of both spins, and are converged to about 5%, except beside narrow peaks and in dips. Those at the Fermi level are averaged over about 0.1 eV, so beside a steep edge they take in its tail.", "The rest of the states lies in shells that aren't named, such as most elements' outer s, or in no orbital, as between the atoms. Most metals' empty p shells aren't projected on, so their neighbours' counts and shares take in part of that weight.", "The d shell of La is wide enough to take in part of the neighbours' states, so its weight in the filled states and at the Fermi level can be too high.", "The f shell of La is empty in the free atom, so its count is mixed in from other states, and its weight in the filled states and at the Fermi level depends much on the projection."], "structure": {"cell": {"a": 3.585, "c": 11.148}, "sites": [["La", "1a", 0, 0, 0], ["La", "2g", 0, 0, 0.3426], ["Ru", "1d", 0.5, 0.5, 0.5], ["Pd", "2h", 0.5, 0.5, 0.1641]], "relaxed_in": "r²SCAN", "starting_structure": "a calculated one from the Alexandria database"}, "values": {"filled_shells": {"La 5d": {"electrons_per_atom": 2.1, "centre_eV": -2.36, "lower_mark_eV": -3.9, "upper_mark_eV": -0.6}, "La 4f": {"electrons_per_atom": 0.2, "centre_eV": -1.97, "lower_mark_eV": -3.6, "upper_mark_eV": -0.6}, "Ru 4d": {"electrons_per_atom": 7.4, "centre_eV": -1.76, "lower_mark_eV": -2.9, "upper_mark_eV": -1.1}, "Pd 4d": {"electrons_per_atom": 9.3, "centre_eV": -3.27, "lower_mark_eV": -3.9, "upper_mark_eV": -2.3}}, "states_at_the_fermi_level_per_eV_per_atom": 0.48, "mean_states_per_eV_per_atom_in_ranges_from_the_fermi_level": {"−1.5 to 0 eV": 0.71, "−0.3 to 0 eV": 0.4, "0 to 0.3 eV": 0.56, "0 to 1.5 eV": 0.99}, "shares_at_the_fermi_level_percent": {"La 5d": 52, "Ru 4d": 14, "Pd 4d": 7, "La 4f": 6, "the rest": 20}, "states_at_the_fermi_level_per_eV_per_atom_of_its_element": {"La 5d": 0.5, "La 4f": 0.056, "Ru 4d": 0.41, "Pd 4d": 0.11}}, "ground_state": {"method": "r²SCAN", "program": "our DFT code", "energy_above_hull_meV_per_atom": 59, "magnetic_order": "none"}, "notes_on_the_results": {"notes": ["Within 1.5 eV of the Fermi level the density of states, per eV and atom and averaged over about 0.1 eV, is highest (1.74) at −1.45 eV. It stays above half of that from −2.43 to −1.02 eV, which reaches beyond those 1.5 eV. Within 1.5 eV of the Fermi level it is lowest (0.24) at −0.55 eV."]}, "run_times": {"this_property": ["Our DFT code, r²SCAN single point with density of states (6 atoms, 400 k-points, 1,944-point k-mesh for the density of states): 40 s on 4 vCPUs (AMD EPYC)."]}}